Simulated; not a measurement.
{"formula": "Ba2SnSbAs", "space_group": "P2_1/m", "property": "band gap under pressure", "method": {"name": "r²SCAN+rVV10, from cells of slightly less and more volume with the shape and atoms relaxed, at 0 K", "program": "dft", "known_error": "In our tests of r²SCAN on nine mostly stiff crystals without moments, the gap's dE/d ln V was on average 1.0 eV from the measured one and its dE/dP 7 meV per GPa, though a soft crystal's error per GPa can be many times that."}, "notes": ["The slopes leave out spin–orbit coupling, which can change them."], "caution": "The crystal's structure or ground state is in some doubt; see the notes after the results.", "structure": {"cell": {"a": 7.517, "b": 4.628, "c": 11.567, "beta": 107.7}, "sites": [["Ba", "2e", 0.1732, 0.25, 0.3837], ["Ba", "2e", 0.7651, 0.25, 0.0085], ["Sn", "2e", 0.315, 0.25, 0.7782], ["Sb", "2e", 0.6734, 0.25, 0.3732], ["As", "2e", 0.9818, 0.25, 0.8183]], "relaxed_in": "r²SCAN+rVV10", "starting_structure": "a calculated one from the Alexandria database"}, "values": {"gap_slope_with_pressure_meV_per_GPa": 39.7, "gap_slope_with_log_volume_eV": -1.18, "least_direct_gap_slope_with_log_volume_eV": -1.12, "hydrostatic_bulk_modulus_GPa": 29.7}, "ground_state": {"method": "r²SCAN+rVV10", "program": "dft", "energy_above_hull_meV_per_atom": 58, "band_gap_eV": 0.09, "band_gap_with_spin_orbit_eV": 0.07, "magnetic_order": "none"}, "notes_on_the_results": {"notes": ["With 1% less and more volume (steps of 0.01 in ln V), and the shape and atoms relaxed, the pressure changes by +0.30 and −0.29 GPa, which is a bulk modulus of 29.7 GPa. Each 1% of volume changes a by 0.63%, b by 0.28% and c by 0.22%, and the angles too.", "The r²SCAN+rVV10 gap changes by +12 meV when squeezed and by −11 meV when stretched, so dE/d ln V is −1.18 eV and dE/dP is 39.7 meV per GPa.", "The least direct gap changes by +11 meV when squeezed and by −11 meV when stretched, so its dE/d ln V is −1.12 eV and its dE/dP is 37.6 meV per GPa.", "The remaining notes are on the crystal's structure and ground state.", "In r²SCAN+rVV10, a gap as narrow as this crystal's is often half the real one, or less."]}, "run_times": {"this_property": ["r²SCAN+rVV10 relaxation in a fixed cell, 9 runs (10 atoms, 96 k-points): from 8 s (3 steps) to 23 s (5 steps) on 16 vCPUs (AMD EPYC), summing to 2.3 min.", "r²SCAN+rVV10 single point with band energies, 3 runs (10 atoms, 96 k-points, bands at 190 k-points): 13 to 16 s each on 16 vCPUs (AMD EPYC), summing to 42 s.", "Together these used 48 vCPU-minutes."]}}